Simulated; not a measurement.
{"material": "amorphous SiO₂/largely crystalline HfO₂ with an oxide layer of 50% Pr and 50% Ti, at 3.6×10¹⁴ cations/cm²", "family": "thinner and thicker dipole layers between amorphous silica and largely crystalline hafnia", "design": {"dopant": "Pr", "codopant": "Ti", "share": 50, "cations": 4}, "added_cations_1e14_per_cm2": {"Pr": 1.81, "Ti": 1.81}, "method": "Learned potentials made this structure. NEP89 quenched the two films, and PET-MAD relaxed them, and then, with every mass set to 25 u, melted the middle of the stack at 5000 K, held it at 3200 K for 4.5 ps, cooled it to 1400 K in 9 ps and then to 100 K, and relaxed it. r²SCAN in our DFT code at 500 eV (PAW, Γ point, dipole correction) then relaxed it for up to 12 steps, towards 0.12 eV/Å. Atoms tagged 0 stayed where the potentials put them, and those tagged 2 moved as one body. The undoped stacks' and crystalline oxides' values were calculated beforehand in our DFT code, with the same PAW files. A threshold shift is the vacuum step of a blank, which is the same stack with a layer of HfO₂, less this stack's. The learned potential is poor for open 4f shells, so it melted La in place of Pr, and only the DFT relaxation tells the two apart. There Pr is trivalent, with its 4f electrons held in the core, so their levels are left out of the gap. The blank's layer has as many cations as this one. What HSE06 adds to the blank is taken from a blank with eight. No cell was tested for whether bonds still join the silica to the hafnia.", "check_against_measurements": "At this dose the method failed its check. With La, Al and Y, mean shifts from the blank were 0.165 V off, where predicting no shift gives 0.166, though the three came out in the measured order. From the stack with no layer, which wasn't the check's zero, they were 0.05 V off. The measured values were interpolated or scaled from other doses, and the other elements and quantities are unchecked at this one. No measured shift was compared for Pr. Measured with Ti alone, in other stacks: about +0.25 V for 1 nm of its oxide (Maeng et al., Applied Physics Letters 96, 082905, 2010).", "limits": "There is no silicon channel, gate metal or fixed charge, and the layer was put at the interface by hand. The potentials have no explicit long-range electrostatics. PET-MAD's energies favour large dipoles more than r²SCAN's do, so it probably exaggerates differences between layers. The slab's free faces can set its gap. The melt's height is fixed by an assumed volume for each oxide, which the added thickness mostly repeats.", "note": "This is one small glass. Its step scatters from glass to glass by 0.6 to 1.2 V, depending on the layer, so only the mean of many is a prediction. A state's shares are as our DFT code divides it among the atoms, and another division would give other shares.", "caution": "Some of these results are doubtful; see the notes after them.", "zero_of_the_shifts": "The blank only adds HfO₂ to HfO₂, which should shift nothing, yet its vacuum step lies 0.21 ± 0.05 V from that of the stack with no layer, for an unknown cause. So the zero of these shifts is unsure by about that much, and those from the blank were mostly more negative than the measured ones.", "threshold_shift_of_all_cells_V": {"mean": -0.266, "standard_error": 0.067, "cells": 128, "mean_from_the_stack_with_no_layer": -0.053}, "r2SCAN": {"vacuum_step_hafnia_less_silica_eV": -1.208, "slab_gap_eV": 3.384, "highest_filled_state_shares": {"O": 0.94, "Si": 0.06, "Hf": 0.0, "Pr": 0.0, "Ti": 0.0}, "lowest_empty_state_shares": {"O": 0.25, "Si": 0.0, "Hf": 0.14, "Pr": 0.02, "Ti": 0.59}, "threshold_shift_V": 0.549, "largest_force_left_eV_per_angstrom": 0.098, "dopants": {"Pr": {"effective_coordination_number": 5.65, "oxygen_bond_angstrom": 2.44, "share_of_its_oxygens_on_Si": 0.22, "share_of_its_oxygens_on_Hf": 0.78}, "Ti": {"effective_coordination_number": 4.5, "oxygen_bond_angstrom": 1.86, "share_of_its_oxygens_on_Si": 0.1, "share_of_its_oxygens_on_Hf": 0.8}}, "Si_O_Si_bridges": 41, "oxygens_on_one_Si": 13, "O_O_bonds": 0}, "structure_from_the_learned_potentials": {"cell_angstrom": [10.5, 10.5, 28.0], "elements": "O O Si O O Si O O O O Si Si O Si O O Si Si Si O Si O O O Si Si O O O O Si Si O O O O Si O O O O O Si O Si Si O Si O O O O Si O O O O O O O O Si O Si Si Si O O Si O O O O O Hf O O O O O O Hf Hf Hf Hf O Hf Hf O O O O O O O Hf O Hf O O O O O O Hf O Hf Hf O O Hf O Hf O O O O O Hf Hf Hf O O Hf O O O Hf O O O Hf Hf O O Hf O O O O Hf Hf O O O Pr O O O Ti O O Pr Ti O", "tags": "10011100110111100111001010010100011010000001010000110001011001111111010121122121211112211111222221211221122211222122111111112222111221221211222211111111111", "positions_angstrom": [[2.118, 6.675, 9.899], [4.109, 6.675, 7.555], [1.584, 4.051, 8.079], [7.37, 1.13, 14.5], [7.987, 6.167, 10.573], [1.747, 5.323, 10.689], [2.352, 7.379, 5.802], [8.678, 5.124, 7.696], [3.682, 1.546, 10.495], [8.627, 3.176, 12.321], [1.629, 8.667, 6.523], [9.517, 6.45, 11.186], [7.164, 9.856, 12.529], [1.261, 8.04, 9.721], [5.93, 9.358, 14.769], [1.655, 8.47, 8.149], [7.398, 9.168, 8.612], [5.103, 9.578, 16.146], [7.966, 0.108, 11.34], [3.855, 2.48, 13.137], [3.836, 0.393, 6.38], [2.869, 3.189, 7.611], [3.574, 9.91, 15.79], [0.127, 3.354, 7.914], [4.079, 6.244, 12.415], [7.943, 5.652, 6.332], [7.91, 9.407, 5.512], [10.221, 7.641, 10.25], [6.96, 10.434, 7.692], [1.83, 9.011, 10.905], [5.672, 6.67, 7.975], [6.789, 10.482, 6.071], [5.194, 10.15, 5.83], [1.427, 0.913, 8.987], [8.641, 6.363, 15.364], [5.534, 3.272, 6.737], [7.255, 10.049, 14.128], [0.074, 8.82, 6.035], [6.182, 8.06, 8.671], [6.534, 6.389, 6.644], [7.602, 4.289, 5.459], [2.514, 9.981, 6.128], [3.943, 3.288, 6.381], [1.564, 2.169, 11.899], [9.007, 8.393, 6.238], [2.46, 9.018, 12.43], [3.984, 0.674, 7.986], [2.973, 6.073, 6.549], [8.116, 2.613, 7.362], [3.692, 1.853, 5.627], [2.756, 5.316, 11.983], [1.974, 4.125, 9.657], [9.042, 3.619, 8.21], [3.614, 4.779, 5.727], [7.008, 1.477, 5.426], [4.633, 5.422, 13.727], [8.846, 6.849, 5.685], [5.343, 6.3, 11.372], [6.542, 4.046, 11.139], [8.65, 8.45, 7.836], [5.913, 5.393, 8.943], [2.924, 1.135, 9.125], [7.178, 1.471, 10.874], [7.75, 2.963, 10.98], [3.065, 1.557, 12.047], [6.47, 5.539, 10.48], [9.301, 6.448, 12.793], [8.71, 3.381, 9.755], [7.038, 2.917, 6.196], [7.881, 9.612, 10.068], [1.665, 5.462, 7.301], [1.448, 8.842, 13.691], [0.447, 6.002, 22.567], [6.55, 2.475, 18.348], [7.327, 1.904, 16.329], [8.087, 7.743, 20.558], [5.366, 0.748, 20.754], [5.49, 3.042, 15.8], [8.131, 2.491, 22.513], [2.486, 7.084, 15.533], [0.441, 2.502, 22.572], [1.775, 9.133, 15.705], [0.575, 7.649, 18.561], [8.948, 4.396, 18.055], [4.027, 3.735, 14.677], [0.44, 9.504, 22.574], [6.839, 4.242, 22.14], [3.444, 6.927, 17.288], [5.639, 9.381, 19.175], [3.136, 10.497, 12.54], [9.72, 6.111, 18.92], [3.991, 3.171, 18.585], [8.087, 4.24, 20.555], [8.131, 9.488, 22.519], [5.366, 4.247, 20.75], [1.589, 7.753, 22.145], [0.116, 0.75, 20.756], [2.337, 3.949, 17.751], [2.837, 7.759, 20.558], [1.932, 5.908, 18.25], [7.799, 8.151, 17.535], [8.087, 0.739, 20.56], [5.366, 7.75, 20.752], [9.476, 2.637, 18.952], [10.206, 0.825, 18.024], [0.114, 7.752, 20.758], [4.251, 2.498, 21.039], [6.837, 7.743, 22.143], [7.085, 5.518, 18.353], [4.014, 4.976, 16.647], [1.587, 0.752, 22.148], [8.136, 5.987, 22.513], [9.502, 2.497, 21.042], [8.207, 0.423, 17.717], [5.69, 2.496, 22.567], [2.882, 9.504, 22.518], [0.054, 4.506, 16.818], [1.269, 2.249, 17.535], [5.582, 4.194, 17.78], [10.361, 2.056, 12.804], [6.632, 0.531, 18.869], [0.06, 7.734, 16.522], [9.384, 2.025, 16.376], [6.388, 7.47, 18.739], [2.838, 4.25, 20.554], [2.887, 6.002, 22.508], [2.885, 2.505, 22.516], [9.504, 5.996, 21.041], [0.74, 1.428, 14.437], [10.123, 9.432, 18.978], [2.195, 3.736, 15.55], [9.5, 9.499, 21.045], [6.836, 0.742, 22.145], [4.717, 6.176, 18.839], [5.694, 5.996, 22.564], [4.254, 5.999, 21.036], [2.246, 8.485, 17.777], [0.116, 4.247, 20.756], [5.154, 8.116, 16.981], [7.685, 3.944, 16.431], [1.592, 4.25, 22.143], [4.25, 9.5, 21.043], [5.689, 9.495, 22.571], [2.837, 0.756, 20.561], [10.152, 3.752, 14.242], [7.921, 4.771, 13.967], [5.802, 0.342, 16.924], [3.55, 7.772, 12.561], [8.518, 9.255, 14.778], [8.763, 8.003, 16.064], [0.167, 5.255, 11.058], [9.421, 0.542, 11.888], [0.598, 5.916, 14.842], [0.458, 2.678, 15.715], [0.524, 10.35, 16.556]]}, "structure_after_r2SCAN": {"cell_angstrom": [10.5, 10.5, 28.0], "elements": "O O Si O O Si O O O O Si Si O Si O O Si Si Si O Si O O O Si Si O O O O Si Si O O O O Si O O O O O Si O Si Si O Si O O O O Si O O O O O O O O Si O Si Si Si O O Si O O O O O Hf O O O O O O Hf Hf Hf Hf O Hf Hf O O O O O O O Hf O Hf O O O O O O Hf O Hf Hf O O Hf O Hf O O O O O Hf Hf Hf O O Hf O O O Hf O O O Hf Hf O O Hf O O O O Hf Hf O O O Pr O O O Ti O O Pr Ti O", "tags": "10011100110111100111001010010100011010000001010000110001011001111111010121122121211112211111222221211221122211222122111111112222111221221211222211111111111", "positions_angstrom": [[2.121, 6.725, 9.906], [4.109, 6.675, 7.555], [1.584, 4.051, 8.079], [7.133, 1.233, 14.29], [7.988, 6.199, 10.571], [1.762, 5.369, 10.683], [2.352, 7.379, 5.802], [8.678, 5.124, 7.696], [3.695, 1.68, 10.412], [8.498, 3.206, 12.297], [1.629, 8.667, 6.523], [9.526, 6.499, 11.162], [7.035, 9.935, 12.352], [1.26, 8.08, 9.699], [5.772, 9.425, 14.554], [1.655, 8.47, 8.149], [7.398, 9.168, 8.612], [4.909, 9.723, 15.89], [7.911, 0.197, 11.235], [3.817, 2.633, 13.027], [3.836, 0.393, 6.38], [2.869, 3.189, 7.611], [3.39, 10.048, 15.512], [0.127, 3.354, 7.914], [4.084, 6.404, 12.356], [7.943, 5.652, 6.332], [7.91, 9.407, 5.512], [10.228, 7.678, 10.234], [6.96, 10.434, 7.692], [1.854, 9.126, 10.778], [5.672, 6.67, 7.975], [6.789, 10.482, 6.071], [5.194, 10.15, 5.83], [1.421, 1.017, 8.926], [8.478, 6.505, 15.248], [5.534, 3.272, 6.737], [7.082, 10.153, 13.94], [0.074, 8.82, 6.035], [6.182, 8.06, 8.671], [6.534, 6.389, 6.644], [7.602, 4.289, 5.459], [2.514, 9.981, 6.128], [3.943, 3.288, 6.381], [1.552, 2.322, 11.75], [9.007, 8.393, 6.238], [2.439, 9.16, 12.308], [3.984, 0.674, 7.986], [2.973, 6.073, 6.549], [8.116, 2.613, 7.362], [3.692, 1.853, 5.627], [2.785, 5.408, 11.975], [1.991, 4.176, 9.646], [9.042, 3.619, 8.21], [3.614, 4.779, 5.727], [7.008, 1.477, 5.426], [4.696, 5.601, 13.655], [8.846, 6.849, 5.685], [5.343, 6.438, 11.301], [6.479, 4.125, 11.146], [8.65, 8.45, 7.836], [5.913, 5.393, 8.943], [2.917, 1.228, 9.072], [7.096, 1.535, 10.737], [7.664, 3.015, 10.939], [3.041, 1.697, 11.944], [6.459, 5.607, 10.466], [9.306, 6.528, 12.761], [8.679, 3.445, 9.757], [7.038, 2.917, 6.196], [7.924, 9.64, 10.024], [1.665, 5.462, 7.301], [1.328, 8.981, 13.466], [0.168, 6.194, 22.257], [6.376, 2.672, 18.061], [7.188, 2.061, 16.077], [7.808, 7.935, 20.249], [5.088, 0.94, 20.444], [5.34, 3.261, 15.648], [7.853, 2.683, 22.203], [2.323, 7.218, 15.27], [0.163, 2.694, 22.262], [1.579, 9.295, 15.473], [0.414, 7.827, 18.323], [8.74, 4.597, 17.746], [3.894, 3.929, 14.528], [0.161, 9.697, 22.264], [6.56, 4.435, 21.83], [3.243, 7.082, 17.015], [5.402, 9.56, 18.892], [3.108, 10.639, 12.435], [9.492, 6.315, 18.619], [3.751, 3.275, 18.403], [7.808, 4.432, 20.245], [7.853, 9.68, 22.209], [5.088, 4.44, 20.44], [1.31, 7.945, 21.835], [-0.162, 0.942, 20.446], [2.089, 4.115, 17.562], [2.558, 7.951, 20.248], [1.723, 6.098, 18.01], [7.586, 8.36, 17.302], [7.808, 0.932, 20.25], [5.088, 7.943, 20.442], [9.227, 2.837, 18.644], [9.998, 0.988, 17.776], [-0.164, 7.944, 20.448], [3.972, 2.69, 20.73], [6.559, 7.935, 21.833], [6.854, 5.687, 17.98], [3.79, 5.114, 16.46], [1.308, 0.945, 21.838], [7.858, 6.179, 22.204], [9.224, 2.689, 20.732], [7.989, 0.604, 17.468], [5.412, 2.688, 22.257], [2.604, 9.696, 22.208], [-0.065, 4.625, 16.632], [1.09, 2.387, 17.343], [5.31, 4.342, 17.627], [10.329, 2.188, 12.629], [6.375, 0.714, 18.574], [-0.082, 7.896, 16.288], [9.253, 2.097, 16.071], [6.169, 7.648, 18.453], [2.559, 4.443, 20.244], [2.609, 6.195, 22.199], [2.606, 2.698, 22.206], [9.226, 6.189, 20.731], [0.698, 1.509, 14.224], [9.905, 9.6, 18.702], [2.045, 3.873, 15.352], [9.222, 9.692, 20.735], [6.557, 0.935, 21.835], [4.496, 6.331, 18.593], [5.415, 6.188, 22.254], [3.976, 6.192, 20.726], [2.083, 8.658, 17.52], [-0.162, 4.44, 20.446], [4.947, 8.269, 16.736], [7.67, 4.066, 16.029], [1.313, 4.442, 21.833], [3.971, 9.692, 20.733], [5.41, 9.688, 22.261], [2.559, 0.949, 20.251], [10.112, 3.842, 14.044], [7.72, 4.9, 13.81], [5.59, 0.505, 16.645], [3.54, 7.922, 12.47], [8.376, 9.399, 14.571], [8.609, 8.165, 15.872], [0.18, 5.297, 11.063], [9.354, 0.657, 11.777], [0.392, 6.023, 14.692], [0.348, 2.765, 15.489], [0.342, 10.508, 16.336]]}, "notes_on_the_results": {"known_limit": "Where our DFT code holds a lanthanide's 4f shell in the core, it uses pslibrary's PAW files with an added f projector. That projector was set by agreement with VASP, so a repeat in VASP isn't wholly independent. "}, "run_times": ["melt and quench of 2 cells with the learned potential PET-MAD, 64 runs (155 atoms): 2,982 to 7,378 s each on 4 vCPUs (AMD EPYC, Intel Xeon).", "r²SCAN relaxation in our DFT code, 128 runs (155 atoms): 131 to 1,157 s each on 16 vCPUs (AMD EPYC, Intel Xeon).", "HSE06 single point in our DFT code, 4 runs (155 atoms): 582 to 663 s each on 16 vCPUs (AMD EPYC)."]}